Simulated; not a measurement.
{"formula": "Rb3SbSe3", "space_group": "P2_13", "property": "band gap", "method": {"name": "HSE06, without phonons or spin–orbit coupling, but for the values that name the coupling", "program": "dft", "known_error": "In our tests on 150 semiconductors to which it gave 1 to 4 eV, HSE06 missed the measured gap by 0.3 eV on average, and was up to about 1 eV too narrow in ionic ones."}, "notes": ["HSE06's band edges were sought on its k-mesh, at points where the ground state's bands lie at or near their edges, and where its own levels pointed to a narrower gap. So a place that symmetry doesn't fix is usually taken from those bands, and is only rough.", "The change that spin–orbit coupling makes to the gap is from HSE06 made self-consistent with it.", "In our tests on 16 gaps under 4 eV, HSE06 with the coupling was 0.2 eV narrower than measured on average, and it can be 1 eV narrower in an ionic crystal.", "Coordinates of k are in the reciprocal axes of the conventional cell."], "values": {"band_gap_eV": 3.14, "gap_type": "indirect", "valence_top_at": "near k = (0.39, 0, 0)", "conduction_bottom_at": "near k = (0.44, 0.44, 0.44)", "least_direct_gap_eV": 3.17, "least_direct_gap_at": "near k = (0.39, 0, 0)", "band_gap_with_spin_orbit_eV": 3.04, "gap_type_with_spin_orbit": "indirect, but nearly direct", "least_direct_gap_with_spin_orbit_eV": 3.06}, "structure": {"cell": {"a": 10.095}, "sites": [["Rb", "4a", 0.0733, 0.0733, 0.0733], ["Rb", "4a", 0.3126, 0.3126, 0.3126], ["Rb", "4a", 0.8196, 0.8196, 0.8196], ["Sb", "4a", 0.5293, 0.5293, 0.5293], ["Se", "12b", 0.0036, 0.2135, 0.3965]], "relaxed_in": "r²SCAN+rVV10", "starting_structure": "a measured one from the Crystallography Open Database"}, "ground_state": {"method": "r²SCAN+rVV10", "program": "dft", "energy_above_hull_meV_per_atom": 0, "band_gap_eV": 2.64, "band_gap_with_spin_orbit_eV": 2.56, "magnetic_order": "none"}, "run_times": {"this_property": ["HSE06 single point with band energies (28 atoms, 2×2×2 k-mesh, bands at 2 k-points): 41 s on 32 vCPUs (AMD EPYC).", "HSE06 single point with band energies (28 atoms, 4 k-points, bands at 3 k-points): 63 s on 16 vCPUs (AMD EPYC).", "HSE06+SOC single point with band energies (28 atoms, 4 k-points, bands at 3 k-points): 6.3 min on 32 vCPUs (AMD EPYC).", "Together these used 4.0 vCPU-hours."]}}